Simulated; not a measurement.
{"formula": "Ba2Au3GaAl4", "space_group": "P-4m2", "property": "Bader charges", "method": {"name": "r²SCAN, with Bader's analysis of the density", "program": "our DFT code", "known_error": "In our tests on over 100 crystals, our DFT code's and VASP's mean charges of an element differed by 0.01 e in the median, and by about 0.3 e at most, in perchlorates, where our DFT code's match a calculation with all the electrons."}, "notes": ["Sites are numbered by element in the order of the structure's list, and are given only where an element's atoms differ by 0.05 e or more.", "A Bader charge is not an oxidation state: in a salt it's usually smaller, and in an alloy it also counts how the atoms share the space.", "Our own script averages the atoms' charges, and gives any maximum of the density on a bond between two like atoms of a non-metal or metalloid to those atoms.", "Electrons between the atoms, as in an electride, count as an atom's unless the density has a maximum there.", "The values leave out spin–orbit coupling."], "structure": {"cell": {"a": 4.578, "c": 10.811}, "sites": [["Ba", "2g", 0, 0.5, 0.2477], ["Au", "1a", 0, 0, 0], ["Au", "2g", 0, 0.5, 0.6227], ["Ga", "1b", 0.5, 0.5, 0], ["Al", "1c", 0.5, 0.5, 0.5], ["Al", "1d", 0, 0, 0.5], ["Al", "2g", 0, 0.5, 0.8707]], "relaxed_in": "r²SCAN", "starting_structure": "a calculated one from the Alexandria database"}, "values": {"mean_charges_e": {"Ba": 1.24, "Au": -2.24, "Ga": -0.84, "Al": 1.27}, "charges_of_unlike_sites_e": {"Au1": -1.73, "Au2": -2.5, "Al1": 1.45, "Al2": 1.44, "Al3": 1.1}, "mean_basin_volumes_Å3": {"Ba": 25.3, "Au": 34.3, "Ga": 24.6, "Al": 12.1}}, "ground_state": {"method": "r²SCAN", "program": "our DFT code", "energy_above_hull_meV_per_atom": 33, "magnetic_order": "none"}, "run_times": {"this_property": ["Our DFT code, r²SCAN single point with Bader charges (10 atoms, 384 k-points): 43 s on 4 vCPUs (AMD EPYC)."]}}